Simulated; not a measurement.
{"formula": "C4H17N2O12P3Zn2", "space_group": "Pc", "property": "effective masses", "method": {"name": "r²SCAN+rVV10 without spin–orbit coupling or phonons, as the bare bands' conductivity masses, averaged over each edge's carriers at 300 K", "program": "The DFT code and BoltzTraP2 26.3.1", "known_error": "We have no test on bands as narrow as its holes', whose masses depend strongly on the functional, and whose real carriers often hop as small polarons, while in our tests the electrons' masses of 12 semiconductors were 8% off HSE06's."}, "notes": ["A carrier's mass is the harmonic mean over directions.", "The distance to the next band is the least at one k-point, among the states within 0.1 eV of the edge.", "Values are capped at 50 mₑ. A heavier mass is only rough, and the interpolation's noise can make it far too light.", "Coordinates of k are in the reciprocal axes of the conventional cell.", "The remaining notes are on the crystal's structure and ground state.", "The gap in r²SCAN+rVV10 is typically 20 to 30% too narrow, by our tests."], "structure": {"cell": {"a": 11.808, "b": 5.034, "c": 15.522, "beta": 129.05}, "sites": [["N", "2a", -0.0049, 0.0183, -0.0005], ["N", "2a", 0.4987, 0.2514, 0.6627], ["H", "2a", 0.0285, 0.0422, 0.576], ["H", "2a", 0.0109, 0.297, 0.2694], ["H", "2a", 0.0809, 0.0153, 0.9157], ["H", "2a", 0.1963, 0.3554, 0.5671], ["H", "2a", 0.1644, 0.2431, 0.0267], ["H", "2a", 0.2927, 0.0987, 0.6653], ["H", "2a", 0.3053, 0.2853, 0.2864], ["H", "2a", 0.3214, 0.2793, 0.4924], ["H", "2a", 0.3731, -0.0453, 0.5476], ["H", "2a", 0.4958, 0.4397, 0.6887], ["H", "2a", 0.5347, 0.1179, 0.7258], ["H", "2a", 0.5743, 0.2545, 0.6499], ["H", "2a", 0.6797, 0.2244, 0.2823], ["H", "2a", 0.8101, 0.2272, 0.9542], ["H", "2a", 0.9738, 0.4176, 0.0264], ["H", "2a", 0.9256, 0.1258, 0.4431], ["H", "2a", 0.8781, 0.3265, 0.8839], ["Zn", "2a", 0.4789, 0.1799, 0.9263], ["Zn", "2a", 0.8366, 0.208, 0.6241], ["C", "2a", 0.1224, 0.0415, 0.0009], ["C", "2a", 0.2418, 0.1567, 0.5798], ["C", "2a", 0.3551, 0.1556, 0.5625], ["C", "2a", 0.9078, 0.2669, 0.9633], ["P", "2a", 0.1573, 0.4295, 0.7745], ["P", "2a", 0.5756, 0.3159, 0.3728], ["P", "2a", 0.7423, 0.2845, 0.1784], ["O", "2a", 0.0341, 0.269, 0.6753], ["O", "2a", 0.0979, 0.4106, 0.3258], ["O", "2a", 0.2055, 0.3672, 0.2262], ["O", "2a", 0.2834, 0.269, 0.8686], ["O", "2a", 0.4598, 0.1859, 0.3774], ["O", "2a", 0.543, 0.2435, 0.2625], ["O", "2a", 0.5649, 0.3814, 0.877], ["O", "2a", 0.5922, 0.1753, 0.0855], ["O", "2a", 0.7284, 0.2112, 0.4675], ["O", "2a", 0.751, 0.4126, 0.6748], ["O", "2a", 0.7747, 0.2086, 0.2906], ["O", "2a", 0.863, 0.1541, 0.1817]], "relaxed_in": "r²SCAN+rVV10", "starting_structure": "a measured one from the Crystallography Open Database"}, "values": {"electron_mass_mₑ": 0.94, "electron_masses_by_direction_mₑ": {"along b": 0.72, "at 18° from [101]": 1.0, "at 2° from [10−1]": 1.2}, "electron_mass_within_layers_mₑ": 0.85, "electron_density_of_states_mass_mₑ": 0.95, "effective_density_of_conduction_states_at_300_K_per_cm3": 2.3e+19, "conduction_bottom_at": "Γ", "distance_to_the_next_conduction_band_eV": 0.34, "hole_mass_mₑ": 12, "hole_masses_by_direction_mₑ": {"along b": 4.7, "along c": 36, "normal to the bc plane": "over 50"}, "hole_mass_within_layers_mₑ": 9.2, "hole_density_of_states_mass_mₑ": 12, "effective_density_of_valence_states_at_300_K_per_cm3": 1.1e+21, "valence_top_at": "zone-boundary point k = (0, 0.5, 0)", "distance_to_the_next_valence_band_eV": 0.0}, "ground_state": {"method": "r²SCAN+rVV10", "program": "dft", "energy_above_hull_meV_per_atom": 43, "magnetic_order": "none"}, "notes_on_the_results": {"notes": ["Holes, whose edge lies at the zone-boundary point k = (0, 0.5, 0): 4.69 mₑ along b, 36.2 along c and 200 normal to the bc plane, with a harmonic mean of 12.2. Within the layers the mass runs from 4.69 mₑ along b to 200 at 2° from the normal to the bc plane, with a harmonic mean of 9.17, or 8.58 with the heavier counted as 50. Their density-of-states mass, with all bands and valleys, is 12.1 mₑ. At the edge's own wavevector, the next band lies 0.01 eV lower. Among the states within 0.1 eV of the edge, that vertical distance falls to zero."]}, "run_times": {"this_property": ["r²SCAN+rVV10 single point with band energies, 6 runs (80 atoms, 16 k-points): from 29 s (bands at 25 k-points) to 4.3 min (bands at 320 k-points) on 16 vCPUs (AMD EPYC), summing to 14 min.", "BoltzTraP2, band interpolation and Boltzmann transport (80 atoms, 9 bands, 538 irreducible k-points): 11 s on 4 vCPUs (Intel Xeon).", "Together these used 3.7 vCPU-hours."]}}